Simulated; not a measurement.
{"formula": "Bi3S4", "space_group": "C2/m", "property": "Bader charges", "method": {"name": "r²SCAN+rVV10, with Bader's analysis of the density", "program": "our DFT code", "known_error": "In our tests on over 100 crystals, our DFT code's and VASP's mean charges of an element differed by 0.01 e in the median, and by about 0.3 e at most, in perchlorates, where our DFT code's match a calculation with all the electrons."}, "notes": ["Sites are numbered by element in the order of the structure's list, and are given only where an element's atoms differ by 0.05 e or more.", "A Bader charge is not an oxidation state: in a salt it's usually smaller, and in an alloy it also counts how the atoms share the space.", "Our own script averages the atoms' charges, and gives any maximum of the density on a bond between two like atoms of a non-metal or metalloid to those atoms.", "Electrons between the atoms, as in an electride, count as an atom's unless the density has a maximum there.", "The values leave out spin–orbit coupling."], "structure": {"cell": {"a": 14.834, "b": 3.961, "c": 7.173, "beta": 113.12}, "sites": [["Bi", "2a", 0, 0, 0], ["Bi", "4i", 0.2736, 0, 0.2846], ["S", "4i", 0.1274, 0, 0.4507], ["S", "4i", 0.3691, 0, 0.0125]], "relaxed_in": "r²SCAN+rVV10", "starting_structure": "a calculated one from the Alexandria database"}, "values": {"mean_charges_e": {"Bi": 1.22, "S": -0.91}, "charges_of_unlike_sites_e": {"Bi1": 1.16, "Bi2": 1.25, "S1": -0.86, "S2": -0.97}, "mean_basin_volumes_Å3": {"Bi": 24.0, "S": 30.3}}, "ground_state": {"method": "r²SCAN+rVV10", "program": "our DFT code", "energy_above_hull_meV_per_atom": 141, "magnetic_order": "none"}, "notes_on_the_results": {"notes": ["The remaining notes are on the crystal's structure and ground state.", "Another structure of this formula, one built by analogy with a form of Bi₃Se₄, in space group R-3m, lies 28 meV per atom below the crystal.", "Spin–orbit coupling takes the ground state's density of states at the Fermi level from 0.29 to 0.42 per eV per atom."]}, "run_times": {"this_property": ["Our DFT code, r²SCAN+rVV10 single point with Bader charges (7 atoms, 480 k-points): 12 s on 16 vCPUs (AMD EPYC)."]}}